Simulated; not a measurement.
{"formula": "BaP", "space_group": "Pbca", "property": "Bader charges", "method": {"name": "r²SCAN+rVV10, with Bader's analysis of the density", "program": "our DFT code", "known_error": "In our tests on over 100 crystals, our DFT code's and VASP's mean charges of an element differed by 0.01 e in the median, and by about 0.3 e at most, in perchlorates, where our DFT code's match a calculation with all the electrons."}, "notes": ["A Bader charge is not an oxidation state: in a salt it's usually smaller, and in an alloy it also counts how the atoms share the space.", "Our own script averages the atoms' charges, and gives any maximum of the density on a bond between two like atoms of a non-metal or metalloid to those atoms."], "caution": "The crystal's structure or ground state is in some doubt; see the notes after the results.", "values": {"mean_charges_e": {"Ba": 1.29, "P": -1.29}, "mean_basin_volumes_Å3": {"Ba": 29.6, "P": 35.1}}, "structure": {"cell": {"a": 6.008, "b": 8.363, "c": 10.307}, "sites": [["Ba", "8c", 0.1108, 0.1797, 0.1269], ["P", "8c", 0.1113, 0.0319, 0.4177]], "relaxed_in": "r²SCAN+rVV10", "starting_structure": "a calculated one from the Alexandria database"}, "ground_state": {"method": "r²SCAN+rVV10", "program": "our DFT code", "energy_above_hull_meV_per_atom": 20, "magnetic_order": "none"}, "notes_on_the_results": {"notes": ["The remaining notes are on the crystal's structure and ground state.", "Another structure of this formula, one built by analogy with a form of SrP, in space group P-62m, lies 17 meV per atom below the crystal.", "At its size, the gap in r²SCAN+rVV10 is typically 20 to 40% too narrow, by our tests, and can be under half the real one."]}, "run_times": {"this_property": ["Our DFT code, r²SCAN+rVV10 single point with Bader charges (16 atoms, 72 k-points): 33 s on 4 vCPUs (AMD EPYC)."]}}